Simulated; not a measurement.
{"formula": "Fr2MnTe2S6", "space_group": "P-3c1", "property": "electric field gradients and quadrupole couplings", "method": {"name": "r²SCAN+rVV10", "program": "dft", "known_error": "In our tests on 74 crystals, none a known magnet or with a U, 83 quadrupole couplings lay typically 10% from the measured ones, but small ones can be far off, and in four salts with nearly degenerate d orbitals Fe's Mössbauer splittings were mostly 1.6 to 3 times too large."}, "notes": ["The gradients are for atoms at rest. Vzz is the tensor's principal value of largest size. A coupling is the size of eQVzz/h, for the isotope's tabulated quadrupole moment Q (Stone, IAEA, INDC(NDS)-0833, 2021).", "Spin–orbit coupling is left out, which can move the gradients at and beside Te. In our tests it moved some heavy elements' by next to nothing, and Bi's in Bi₂Se₃ by over half.", "We haven't compared a gradient at Fr with measurement, so the known error doesn't cover it.", "The gradients are those of the magnetic state, whose order, uneven filling of the orbitals or slight distortion can give a site a gradient or an asymmetry that the structure's symmetry forbids. Where it makes a site's atoms differ, the largest is given. An NQR line leaves out the hyperfine field of that order, which would split it.", "The remaining notes are on the crystal's structure and ground state.", "Nearly all the compounds of Fr from which the hull is built are copies of like elements' compounds, so a missing competing phase is likelier than usual.", "Without a U, the gap in r²SCAN+rVV10 of a compound with moments on an open d shell can be several times too narrow.", "r²SCAN+rVV10 can choose the wrong magnetic order, or give one to a crystal that really has none."], "caution": "The crystal's structure or ground state is in some doubt; see the notes after the results.", "values": {"sites": {"Fr": {"Vzz_1e21_V_per_m2": -5.79, "asymmetry": 0.0}, "Mn": {"Vzz_1e21_V_per_m2": -0.23, "asymmetry": 0.04, "Vzz_axis": "along c", "isotope": "55Mn", "quadrupole_coupling_size_MHz": 1.83, "highest_NQR_line_MHz": 0.55}, "Te": {"Vzz_1e21_V_per_m2": -39.5, "asymmetry": 0.0}, "S": {"Vzz_1e21_V_per_m2": 20.9, "asymmetry": 0.12, "isotope": "33S", "quadrupole_coupling_size_MHz": 35.2, "highest_NQR_line_MHz": 17.6}}}, "structure": {"cell": {"a": 6.971, "c": 16.161}, "sites": [["Fr", "4d", "1/3", "2/3", 0.2049], ["Mn", "2b", 0, 0, 0], ["Te", "4d", "1/3", "2/3", 0.4625], ["S", "12g", 0.1167, 0.3224, 0.396]], "relaxed_in": "r²SCAN+rVV10", "starting_structure": "a guess, made by putting other elements into another crystal's structure, with its cell estimated from like compounds, by learned potentials and a fit to DFT's volumes"}, "ground_state": {"method": "r²SCAN+rVV10", "program": "dft", "energy_above_hull_meV_per_atom": 9, "magnetic_order": "antiferromagnetic"}, "notes_on_the_results": {"notes": ["Among the atoms of Mn, Vzz lies along 2 different directions.", "By Löwdin's projections, Mn's d orbitals hold 5.32 electrons, and dxy + dx²−y² − (dxz + dyz)/2 − dz² is +0.02, with z along the axis of Vzz. These counts move charge from anions to cations, so they compare only between sites with like neighbours, and to about 0.03 electron. A positive imbalance makes Vzz more positive, but uneven p orbitals, which aren't counted, often outweigh it.", "The remaining notes are on the crystal's structure and ground state.", "A non-collinear magnetic order, of which none was calculated, is likely to be lower."]}, "run_times": {"this_property": ["r²SCAN+rVV10 single point with electric field gradients (44 atoms, 36 k-points, spin-polarised): 80 s on 16 vCPUs (Intel Xeon).", "r²SCAN+rVV10 single point (44 atoms, 36 k-points, spin-polarised): 4.6 min on 16 vCPUs (Intel Xeon).", "Together these used 95 vCPU-minutes."]}}